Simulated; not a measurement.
{"material": "LaLu₀.₅Y₀.₅O₃/Ba₀.₅Pb₀.₅HfO₃ on LaLu₀.₅Y₀.₅O₃(001)", "family": "junctions of perovskite oxides", "design": {"substrate": "LaLu0.5Y0.5O3", "face": "001", "first": "LaLu0.5Y0.5O3", "second": "Ba0.5Pb0.5HfO3"}, "junction": "LaLu₀.₅Y₀.₅O₃/Ba₀.₅Pb₀.₅HfO₃ on LaLu₀.₅Y₀.₅O₃(001)", "structure": "perovskite", "substrate": "LaLu₀.₅Y₀.₅O₃", "face": "(001)", "method": {"program": "dft", "version": "0.2.0 for most permittivities and relaxations of superlattices for the spin–orbit shift of a valence edge with Lu 4f", "settings": "PAW at 520 eV. Each layer is relaxed in r²SCAN as a strained bulk crystal. Its band edges are those of a dielectric-dependent hybrid, which is PBE0 with its share of exact exchange set once to the inverse of the layer's electronic permittivity in r²SCAN. r²SCAN adds the shifts from a finer k-mesh and from spin–orbit coupling. The potentials at the atoms of an r²SCAN superlattice line up the two layers, whose middles are held while the interfaces relax, and the barriers are the mean of its two interfaces'. Its mesh is 2×2×2 wherever r²SCAN's shifts on that are within 0.02 eV of those on the hybrids' usual mesh."}, "check_against_measurements": {"summary": "The barrier for holes was compared with five measured junctions (Schafranek et al., 2011; Treske et al., 2015; Baniecki et al., 2017; Kim et al., 2019; Hoffmann et al., 2026), which are too few for a verdict. Two of the five are photoemission values that their authors think 0.3 and 0.4 eV too small, and two more junctions were left out since laboratories disagree. Its mean error was 0.58 eV in a value, more than the measured values' mean size of 0.34 eV, and 0.43 eV in a change between two junctions, which beats predicting no change (0.73 eV) only through one of the five. Two barriers calculated as 1.1 eV were measured as 0.16 and 0.30 eV, and one calculated as −0.54 eV as 0.15 eV. HSE06, which hadn't been chosen beforehand, did better on the same five, with 0.37 eV in a value and 0.16 eV in a change. The barrier for electrons did worse than predicting no change, with a mean error of 1.2 eV on six junctions, whose values were derived from valence offsets and gaps, or from tunnelling fits that their authors call underestimates (Kim et al., 2017 and 2019; Cho et al., 2021). Alloys and the gaps are unchecked.", "properties": {"barrier for holes": {"bar": "missed, with too few cases, an error in a change of 0.43 eV, against a bar of 0.35 and 0.73 for predicting no change, and an error in a value of 0.58 eV, against a bar of 0.17", "least_change_taken_as_resolved": "0.75 eV"}}, "failed": {"barrier for electrons": "an error in a change of 0.83 eV, against a bar of 0.13 and 0.27 for predicting no change"}}, "warnings": "An alloy is one small ordered cell, the interfaces are undoped, and the atoms don't vibrate. Whether a layer could be grown, or would relax its strain, separate or take another structure, is untested. Each bulk layer keeps a centre of inversion, so a ferroelectric is calculated unpolarised. The superlattice's free planes can polarise. In five junctions with a titanate, barring their moves in the plane changed the r²SCAN line-up by up to 0.05 eV. Relaxed in the DFT code's r²SCAN, eleven alloys' lattice constants lay from 0.1% below to 0.8% above the interpolated ones, so an alloy's strains can be out by that much. Two B cations in equal amounts are in rock-salt order, whose gap may be far from a random alloy's. The layers share an AO plane at one interface and a BO₂ plane at the other, and the barriers are the mean of the two. Those planes leave no charge even where the cations' valences differ, so any electron gas is left out.", "definitions": "The barrier for electrons is the second layer's conduction edge less the first's, and that for holes is the first's valence edge less the second's. Of the four methods, the last is the result. The substrate only sets the lattice in the plane. Strain is positive under tension, against a lattice that in an alloy is interpolated linearly between calculated ones.", "barriers_from_the_first_layer_into_the_second_eV": {"r²SCAN": {"electrons": -0.86, "holes": 0.296}, "HSE06": {"electrons": -1.332, "holes": -0.101}, "dielectric-dependent hybrid": {"electrons": -1.418, "holes": -0.233}, "that hybrid with spin–orbit coupling": {"electrons": -2.09, "holes": -0.214}}, "calculated_alignment": "straddling (type I)", "layers": [{"material": "LaLu₀.₅Y₀.₅O₃", "is_an_ordered_model_of_an_alloy": true, "strains_along_the_cell_vectors_in_the_plane_percent": [0.0, 0.0], "principal_strains_in_the_plane_percent": [0.0, 0.0], "strain_along_the_growth_percent": 0.12, "mean_bonds_A": {"Lu–O": 2.218, "Y–O": 2.259}, "warning": "The check against measurements took every spin–orbit shift from r²SCAN, so it doesn't test this layer's valence edge's, which is the hybrid's own.", "spin_orbit_shift_of_the_valence_edge": {"method": "the dielectric-dependent hybrid, in the DFT code's", "k_mesh": [2, 2, 2], "eV": 0.021}, "mean_B_O_B_angles_degrees": {"in the plane": 142.0, "across the plane": 138.1}, "electronic_permittivity_r2scan": 4.31, "share_of_exact_exchange": 0.232, "orbitals_of_the_edges_r2scan": {"valence": {"O 2p": 0.795, "Lu 4f": 0.192}, "conduction": {"O 2p": 0.019, "Lu 5d": 0.134, "Y 4d": 0.209, "La 5d": 0.127, "La 4f": 0.509}}, "gap_eV": {"r²SCAN": 4.732, "HSE06": 6.241, "dielectric-dependent hybrid": 6.812, "that hybrid with spin–orbit coupling": 6.8}, "structure_before_relaxing_A": {"symbols": ["O", "O", "O", "O", "O", "O", "O", "O", "O", "O", "O", "O", "Lu", "Y", "Y", "Lu", "La", "La", "La", "La"], "cell": [[5.958, 0.0, 0.0], [0.0, 5.958, 0.0], [0.0, 0.0, 8.425]], "positions": [[1.34055, 1.63845, -0.210647], [4.31955, 1.34055, 0.210647], [1.63845, 4.61745, -0.210647], [4.61745, 4.31955, 0.210647], [0.297869, 0.0, 2.10625], [2.681131, 2.979, 2.10625], [1.34055, 1.63845, 4.423147], [4.31955, 1.34055, 4.001853], [1.63845, 4.61745, 4.423147], [4.61745, 4.31955, 4.001853], [-0.297869, 0.0, 6.31875], [3.276869, 2.979, 6.31875], [0.0, 0.0, 0.0], [2.979, 2.979, 0.0], [0.0, 0.0, 4.2125], [2.979, 2.979, 4.2125], [2.979, 0.0, 2.10625], [0.0, 2.979, 2.10625], [2.979, 0.0, 6.31875], [0.0, 2.979, 6.31875]]}, "structure_after_relaxing_A": {"symbols": ["O", "O", "O", "O", "O", "O", "O", "O", "O", "O", "O", "O", "Lu", "Y", "Y", "Lu", "La", "La", "La", "La"], "cell": [[5.958, 0.0, 0.0], [0.0, 5.958, 0.0], [0.020076, 0.0, 8.435406]], "positions": [[1.163257, 1.81067, 7.878465], [4.162688, 1.148199, 0.55763], [1.815388, 4.809801, 7.877777], [4.81482, 4.14733, 0.556942], [0.747132, 0.319662, 2.084734], [2.241906, 3.298662, 2.132969], [1.193727, 1.830801, 4.775333], [4.132218, 1.16833, 3.660761], [1.845858, 4.78967, 4.774645], [4.78435, 4.127199, 3.660074], [5.230944, -0.319662, 6.350673], [3.73617, 2.659338, 6.302437], [-0.0, -0.0, -0.0], [2.979, 2.979, 0.0], [0.010038, -0.0, 4.217703], [2.989038, 2.979, 4.217703], [3.059574, -0.267202, 2.112327], [-0.070536, 2.711798, 2.105377], [2.918503, 0.267202, 6.32308], [0.090612, 3.246202, 6.33003]]}}, {"material": "Ba₀.₅Pb₀.₅HfO₃", "is_an_ordered_model_of_an_alloy": true, "strains_along_the_cell_vectors_in_the_plane_percent": [1.66, 1.66], "principal_strains_in_the_plane_percent": [1.66, 1.66], "strain_along_the_growth_percent": -0.13, "mean_bonds_A": {"Hf–O": 2.099}, "mean_B_O_B_angles_degrees": {"in the plane": 172.2, "across the plane": 174.5}, "electronic_permittivity_r2scan": 4.9, "share_of_exact_exchange": 0.204, "orbitals_of_the_edges_r2scan": {"valence": {"O 2p": 0.79, "Pb 6s": 0.183, "Pb 6p": 0.024}, "conduction": {"O 2s": 0.105, "O 2p": 0.099, "Hf 5s": 0.007, "Hf 6s": 0.009, "Hf 5d": 0.06, "Ba 5s": 0.005, "Ba 6s": 0.081, "Pb 6p": 0.629}}, "gap_eV": {"r²SCAN": 4.167, "HSE06": 4.809, "dielectric-dependent hybrid": 5.161, "that hybrid with spin–orbit coupling": 4.496}, "structure_before_relaxing_A": {"symbols": ["O", "O", "O", "O", "O", "O", "O", "O", "O", "O", "O", "O", "Hf", "Hf", "Hf", "Hf", "Ba", "Pb", "Ba", "Pb"], "cell": [[5.958, 0.0, 0.0], [0.0, 5.958, 0.0], [0.0, 0.0, 8.206774]], "positions": [[1.34055, 1.63845, -0.205187], [4.31955, 1.34055, 0.205187], [1.63845, 4.61745, -0.205187], [4.61745, 4.31955, 0.205187], [0.297875, 0.0, 2.051694], [2.681125, 2.979, 2.051694], [1.34055, 1.63845, 4.308574], [4.31955, 1.34055, 3.8982], [1.63845, 4.61745, 4.308574], [4.61745, 4.31955, 3.8982], [-0.297875, 0.0, 6.155081], [3.276875, 2.979, 6.155081], [0.0, 0.0, 0.0], [2.979, 2.979, 0.0], [0.0, 0.0, 4.103387], [2.979, 2.979, 4.103387], [2.979, 0.0, 2.051694], [0.0, 2.979, 2.051694], [2.979, 0.0, 6.155081], [0.0, 2.979, 6.155081]]}, "structure_after_relaxing_A": {"symbols": ["O", "O", "O", "O", "O", "O", "O", "O", "O", "O", "O", "O", "Hf", "Hf", "Hf", "Hf", "Ba", "Pb", "Ba", "Pb"], "cell": [[5.958, 0.0, 0.0], [0.0, 5.958, 0.0], [0.0, 0.0, 8.277292]], "positions": [[1.447776, 1.531343, 8.090475], [4.404196, 1.425307, 0.000888], [1.553804, 4.532693, 8.276404], [4.510224, 4.426657, 0.186817], [0.099609, -0.010609, 2.069323], [2.990554, 2.880556, 2.069323], [1.447776, 1.531343, 4.325462], [4.404196, 1.425307, 4.137758], [1.553804, 4.532693, 4.139534], [4.510224, 4.426657, 3.951829], [5.858391, 0.010609, 6.207969], [2.967446, 3.077444, 6.207969], [-0.0, 0.0, -0.0], [2.979, 2.979, -0.0], [-0.0, 0.0, 4.138646], [2.979, 2.979, 4.138646], [2.950488, 0.027952, 2.069323], [-0.263971, 3.239451, 2.069323], [3.007512, -0.027952, 6.207969], [0.263971, 2.718549, 6.207969]]}}], "superlattice": {"thicknesses_A": {"Ba₀.₅Pb₀.₅HfO₃": 22.8, "LaLu₀.₅Y₀.₅O₃": 27.4}, "atoms_held": [1, 3, 6, 8, 11, 14, 17, 20, 23, 26, 29, 31, 34, 36, 39, 42, 45, 48, 51, 53, 56, 59, 63, 66, 70, 73, 76, 79, 82, 85, 89, 92, 95, 98, 102, 105, 108, 111, 115, 118], "structure_before_relaxing_A": {"symbols": ["O", "O", "O", "O", "O", "O", "O", "O", "O", "O", "O", "O", "O", "O", "O", "O", "O", "O", "O", "O", "O", "O", "O", "O", "O", "O", "O", "O", "O", "O", "O", "O", "O", "Hf", "Hf", "Hf", "Hf", "Hf", "Hf", "Hf", "Hf", "Hf", "Hf", "Hf", "Ba", "Ba", "Ba", "Pb", "Pb", "Pb", "Ba", "Ba", "Pb", "Pb", "Pb", "O", "O", "O", "O", "O", "O", "O", "O", "O", "O", "O", "O", "O", "O", "O", "O", "O", "O", "O", "O", "O", "O", "O", "O", "O", "O", "O", "O", "O", "O", "O", "O", "O", "O", "O", "O", "O", "O", "O", "Lu", "Lu", "Lu", "Y", "Y", "Y", "Y", "Y", "Y", "Y", "Lu", "Lu", "Lu", "La", "La", "La", "La", "La", "La", "La", "La", "La", "La", "La", "La", "La"], "cell": [[5.958, 0.0, 0.0], [0.0, 5.958, 0.0], [0.065247, 0.0, 50.177622]], "positions": [[1.513023, 1.531343, 49.990806], [1.447776, 1.531343, 8.090475], [1.447776, 1.531343, 16.367767], [4.404196, 1.425307, 8.27818], [4.404196, 1.425307, 16.555472], [1.619051, 4.532693, 50.176735], [1.553804, 4.532693, 8.276404], [1.553804, 4.532693, 16.553696], [4.510224, 4.426657, 8.464109], [4.510224, 4.426657, 16.741401], [0.099609, 5.947391, 2.069323], [0.099609, 5.947391, 10.346615], [0.099609, 5.947391, 18.623907], [2.990554, 2.880556, 2.069323], [2.990554, 2.880556, 10.346615], [2.990554, 2.880556, 18.623907], [1.447776, 1.531343, 4.325462], [1.447776, 1.531343, 12.602754], [1.447776, 1.531343, 20.880046], [4.404196, 1.425307, 4.137758], [4.404196, 1.425307, 12.41505], [4.404196, 1.425307, 20.692342], [1.553804, 4.532693, 4.139534], [1.553804, 4.532693, 12.416826], [1.553804, 4.532693, 20.694118], [4.510224, 4.426657, 3.951829], [4.510224, 4.426657, 12.229121], [4.510224, 4.426657, 20.506413], [5.858391, 0.010609, 6.207969], [5.858391, 0.010609, 14.485261], [2.967446, 3.077444, 6.207969], [2.967446, 3.077444, 14.485261], [2.967446, 3.077444, 22.762553], [0.0, 0.0, 0.0], [5.958, 0.0, 8.277292], [5.958, 0.0, 16.554584], [2.979, 2.979, 8.277292], [2.979, 2.979, 16.554584], [5.958, 0.0, 4.138646], [5.958, 0.0, 12.415938], [5.958, 0.0, 20.69323], [2.979, 2.979, 4.138646], [2.979, 2.979, 12.415938], [2.979, 2.979, 20.69323], [2.950488, 0.027952, 2.069323], [2.950488, 0.027952, 10.346615], [2.950488, 0.027952, 18.623907], [5.694029, 3.239451, 2.069323], [5.694029, 3.239451, 10.346615], [5.694029, 3.239451, 18.623907], [3.007512, 5.930048, 6.207969], [3.007512, 5.930048, 14.485261], [0.263971, 2.718549, 6.207969], [0.263971, 2.718549, 14.485261], [0.263971, 2.718549, 22.762553], [1.1482, 1.81067, 24.314463], [1.168276, 1.81067, 32.749869], [1.188352, 1.81067, 41.185275], [4.167707, 1.148199, 25.429034], [4.187783, 1.148199, 33.86444], [4.207859, 1.148199, 42.299846], [4.162688, 1.148199, 0.55763], [1.800331, 4.809801, 24.313775], [1.820407, 4.809801, 32.749181], [1.840483, 4.809801, 41.184587], [4.819839, 4.14733, 25.428346], [4.839915, 4.14733, 33.863752], [4.859991, 4.14733, 42.299158], [4.81482, 4.14733, 0.556942], [0.752151, 0.319662, 26.956138], [0.772227, 0.319662, 35.391544], [0.792303, 0.319662, 43.82695], [2.246925, 3.298662, 27.004373], [2.267001, 3.298662, 35.439779], [2.287077, 3.298662, 43.875185], [1.198746, 1.830801, 29.646737], [1.218822, 1.830801, 38.082143], [1.238898, 1.830801, 46.517549], [4.137237, 1.16833, 28.532165], [4.157313, 1.16833, 36.967571], [4.177389, 1.16833, 45.402977], [1.850877, 4.78967, 29.646049], [1.870953, 4.78967, 38.081455], [1.891029, 4.78967, 46.516861], [4.789369, 4.127199, 28.531478], [4.809445, 4.127199, 36.966884], [4.829521, 4.127199, 45.40229], [5.215887, 5.638338, 22.786671], [5.235963, 5.638338, 31.222077], [5.256039, 5.638338, 39.657483], [5.276115, 5.638338, 48.092889], [3.741189, 2.659338, 31.173841], [3.761265, 2.659338, 39.609247], [3.781341, 2.659338, 48.044653], [5.963019, 0.0, 24.871404], [5.983095, 0.0, 33.30681], [6.003171, 0.0, 41.742216], [2.984019, 2.979, 24.871404], [3.004095, 2.979, 33.30681], [3.024171, 2.979, 41.742216], [2.979, 2.979, -0.0], [5.973057, 0.0, 29.089107], [5.993133, 0.0, 37.524513], [6.013209, 0.0, 45.959919], [2.994057, 2.979, 29.089107], [3.014133, 2.979, 37.524513], [3.034209, 2.979, 45.959919], [3.064593, 5.690798, 26.983731], [3.084669, 5.690798, 35.419137], [3.104745, 5.690798, 43.854543], [5.892483, 2.711798, 26.976781], [5.912559, 2.711798, 35.412187], [5.932635, 2.711798, 43.847593], [2.903446, 0.267202, 22.759078], [2.923522, 0.267202, 31.194484], [2.943598, 0.267202, 39.62989], [2.963674, 0.267202, 48.065296], [0.095631, 3.246202, 31.201434], [0.115707, 3.246202, 39.63684], [0.135783, 3.246202, 48.072246]]}, "structure_after_relaxing_A": {"symbols": ["O", "O", "O", "O", "O", "O", "O", "O", "O", "O", "O", "O", "O", "O", "O", "O", "O", "O", "O", "O", "O", "O", "O", "O", "O", "O", "O", "O", "O", "O", "O", "O", "O", "Hf", "Hf", "Hf", "Hf", "Hf", "Hf", "Hf", "Hf", "Hf", "Hf", "Hf", "Ba", "Ba", "Ba", "Pb", "Pb", "Pb", "Ba", "Ba", "Pb", "Pb", "Pb", "O", "O", "O", "O", "O", "O", "O", "O", "O", "O", "O", "O", "O", "O", "O", "O", "O", "O", "O", "O", "O", "O", "O", "O", "O", "O", "O", "O", "O", "O", "O", "O", "O", "O", "O", "O", "O", "O", "O", "Lu", "Lu", "Lu", "Y", "Y", "Y", "Y", "Y", "Y", "Y", "Lu", "Lu", "Lu", "La", "La", "La", "La", "La", "La", "La", "La", "La", "La", "La", "La", "La"], "cell": [[5.958, 0.0, 0.0], [0.0, 5.958, 0.0], [0.065247, 0.0, 50.177622]], "positions": [[1.292647, 1.596776, 49.648596], [1.447776, 1.531343, 8.090475], [1.45926, 1.489569, 16.350533], [4.404196, 1.425307, 8.27818], [4.407565, 1.437804, 16.626733], [1.761376, 4.738089, 49.652268], [1.553804, 4.532693, 8.276404], [1.457475, 4.447356, 16.485493], [4.510224, 4.426657, 8.464109], [4.449325, 4.463417, 16.735425], [0.242869, 5.779141, 2.0467], [0.099609, 5.947391, 10.346615], [0.24216, 5.802607, 18.629221], [2.625378, 3.019778, 2.126951], [2.990554, 2.880556, 10.346615], [2.663722, 2.954429, 18.625364], [1.515258, 1.412924, 4.31077], [1.447776, 1.531343, 12.602754], [1.456845, 1.52592, 21.006979], [4.410958, 1.419933, 4.08543], [4.404196, 1.425307, 12.41505], [4.374459, 1.363127, 20.453271], [1.404162, 4.391529, 4.270131], [1.553804, 4.532693, 12.416826], [1.699275, 4.637654, 20.988568], [4.43067, 4.466258, 3.964925], [4.510224, 4.426657, 12.229121], [4.584955, 4.374067, 20.386681], [5.834133, -0.221503, 6.206115], [5.858391, 0.010609, 14.485261], [2.913115, 3.096758, 6.206853], [2.967446, 3.077444, 14.485261], [3.452094, 2.745357, 22.670479], [-0.049713, 0.005943, -0.07033], [5.958, 0.0, 8.277292], [5.957648, 0.005736, 16.546688], [2.979, 2.979, 8.277292], [2.9994, 2.982394, 16.566875], [5.965533, 0.050811, 4.160671], [5.958, 0.0, 12.415938], [5.929826, 0.045912, 20.72752], [3.028079, 2.966258, 4.127061], [2.979, 2.979, 12.415938], [3.052909, 3.035264, 20.687804], [2.963226, -0.021683, 2.132636], [2.950488, 0.027952, 10.346615], [2.974461, 0.030644, 18.621493], [6.043152, 3.290647, 2.187628], [5.694029, 3.239451, 10.346615], [6.008156, 3.313395, 18.527949], [3.012374, 5.981346, 6.229531], [3.007512, 5.930048, 14.485261], [0.359579, 3.162059, 6.183252], [0.263971, 2.718549, 14.485261], [0.099383, 2.960238, 22.716416], [1.195621, 1.802008, 24.343033], [1.168276, 1.81067, 32.749869], [1.193152, 1.809679, 41.183921], [4.22145, 1.175029, 25.315883], [4.187783, 1.148199, 33.86444], [4.228048, 1.162306, 42.309826], [4.177023, 1.01787, 0.117054], [2.002187, 4.968772, 24.407968], [1.820407, 4.809801, 32.749181], [1.839538, 4.805304, 41.178652], [4.826119, 4.189223, 25.439393], [4.839915, 4.14733, 33.863752], [4.851909, 4.161584, 42.311271], [4.958916, 4.095889, 0.186201], [0.768647, 0.322021, 26.932715], [0.772227, 0.319662, 35.391544], [0.820632, 0.321244, 43.822412], [2.253258, 3.306843, 26.98585], [2.267001, 3.298662, 35.439779], [2.283584, 3.298722, 43.869163], [1.225694, 1.816784, 29.64289], [1.218822, 1.830801, 38.082143], [1.281122, 1.797443, 46.557766], [4.176443, 1.195717, 28.460056], [4.157313, 1.16833, 36.967571], [4.215779, 1.166551, 45.399651], [1.848035, 4.774996, 29.656076], [1.870953, 4.78967, 38.081455], [1.912779, 4.772989, 46.529979], [4.804863, 4.128798, 28.517126], [4.809445, 4.127199, 36.966884], [4.843437, 4.12998, 45.40663], [5.394168, 5.931876, 22.695481], [5.239025, 5.642366, 31.21159], [5.256039, 5.638338, 39.657483], [5.395037, 5.667341, 48.107509], [3.749349, 2.654437, 31.164181], [3.761265, 2.659338, 39.609247], [3.775994, 2.688551, 47.999903], [6.030725, -0.043874, 24.851083], [5.983095, 0.0, 33.30681], [6.013613, 0.000605, 41.739585], [2.995065, 3.009553, 24.866631], [3.004095, 2.979, 33.30681], [3.023822, 2.979817, 41.740588], [3.056988, 2.983374, -0.042023], [5.986389, -0.003101, 29.069447], [5.993133, 0.0, 37.524513], [6.058953, -0.013532, 45.944327], [3.008715, 2.986043, 29.07031], [3.014133, 2.979, 37.524513], [3.03794, 2.970699, 45.946825], [3.097036, 5.709581, 26.905429], [3.084669, 5.690798, 35.419137], [3.136209, 5.687103, 43.857592], [5.898992, 2.698711, 26.952335], [5.912559, 2.711798, 35.412187], [5.928778, 2.707569, 43.841335], [2.973766, 0.268402, 22.749492], [2.920747, 0.265779, 31.189246], [2.943598, 0.267202, 39.62989], [2.985125, 0.26405, 48.089091], [0.106065, 3.245667, 31.184013], [0.115707, 3.246202, 39.63684], [0.14154, 3.214565, 48.113128]]}}, "run_times": ["r²SCAN relaxation of a strained layer in the DFT code, 4 runs (20 atoms): 115 to 200 s each on 16 vCPUs (Intel Xeon).", "r²SCAN bands and permittivity of a strained layer in the DFT code, 2 runs (20 atoms): 178 to 246 s each on 16 vCPUs (Intel Xeon).", "r²SCAN, HSE06, dielectric-dependent hybrid and spin–orbit levels of a strained layer in the DFT code, 2 runs (20 atoms): 243 to 480 s each on 16 vCPUs (Intel Xeon).", "r²SCAN relaxation of the superlattice (120 atoms): 643 s on 16 vCPUs (Intel Xeon).", "r²SCAN levels of a strained layer in the DFT code, without and with spin–orbit coupling (20 atoms): 16 s on 32 vCPUs (AMD EPYC).", "dielectric-dependent hybrid levels of a strained layer in the DFT code, without and with spin–orbit coupling (20 atoms): 32 s on 32 vCPUs (AMD EPYC)."]}